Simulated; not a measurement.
{"material": "amorphous Ti₉₁Si₉ oxide", "family": "optical oxide films and glasses", "design": {"base": "Ti", "second": "Si", "second_percent": 9, "third": null, "third_percent": 0, "fourth": null, "fourth_percent": 0}, "nominal_atomic_percent": {"O": 66.67, "Si": 3.0, "Ti": 30.33}, "method": "One cell of this glass, which learned potentials quenched from the melt and DFT then relaxed. One cell's values scatter about the glass's. Springs kept the hot anions from pairing. So fast a quench leaves more disorder than a real glass has, and the composition may really crystallise or unmix. VASP then calculated the cells in r²SCAN+rVV10 at one k-point, without spin. A cell counts as relaxed if no force is over 0.15 eV/Å. A learned potential proposes how the ions follow a strain or a field, and directions in which it slides are pinned. That can leave one cell's modulus a fifth too high. The moduli are Voigt's averages, an upper bound. Neighbours are counted within 1.32 times the cation's usual distance to its three nearest anions, and their means are over the cations. The mean bond length averages each kind of bond's median. The formation energy is from the elements' crystals and molecules, whose runs had their own cutoff and k-meshes, with no correction. The electrons' responses are plain r²SCAN's. The spectrum is of independent electrons on a finer mesh, with the empty bands raised by HSE06's shift. Tauc's line is fitted where α is 30,000 to 200,000 per cm, and no gap is given where it ends well below the cells' lowest transitions. The index is at 633 nm, from ε∞ in a finite field, with that spectrum's dispersion.", "check_against_measurements": {"summary": "Against measurements on dense films and bulk glasses of oxides and oxynitrides, this method's mean error, and its root-mean-square error in a change, were: density 1% low and 5% (45 cases); Young's modulus 18% low and 21% (29 cases); index 1% high and 3% (34 cases); dielectric constant κ 3% low and 37% (76 cases); Tauc gap 13% low and 23% (31 cases, and 1 with no value). Over amorphous materials of all sorts, they were 1% high and 2% for 50 bond lengths, and 1% high and 13% for 53 coordination numbers. No formation energy or thermal conductivity was compared.", "properties": {"density": {"bar": "met", "least_change_taken_as_resolved": "12%"}, "Young's modulus": {"bar": "missed, with an error in a change of 21% (23% among films), against a bar of 11% and 64% for predicting no change", "least_change_taken_as_resolved": "26%"}, "refractive index": {"bar": "missed, with an error in a change of 4.1% among films, against a bar of 3.5% and 19% for predicting no change", "least_change_taken_as_resolved": "7%"}, "dielectric constant κ": {"bar": "missed, with an error in a change of 37% (45% among films), against a bar of 15% and 90% for predicting no change", "least_change_taken_as_resolved": "57%"}, "Tauc gap": {"bar": "missed, with an error in a change of 23%, against a bar of 9% and 39% for predicting no change", "least_change_taken_as_resolved": "26%"}, "mean bond length": {"bar": "missed, with an error in a change of 2.7% among films, against a bar of 2% and 22% for predicting no change", "least_change_taken_as_resolved": "4%"}, "mean coordination number": {"bar": "missed, with an error in a change of 13% (15% among films), against a bar of 10% and 69% for predicting no change", "least_change_taken_as_resolved": "17%"}}}, "atoms_in_the_cell": {"O": 66, "Si": 3, "Ti": 30}, "density_g_per_cm3": 3.801, "youngs_modulus_gpa": 109.14, "mean_coordination": 5.424, "mean_bond_length_angstrom": 1.91, "formation_energy_ev_per_atom": -3.235, "static_dielectric_constant": 26.392, "refractive_index": 2.354, "tauc_gap_ev": 4.045, "bulk_modulus_gpa": 94.469, "shear_modulus_gpa": 41.738, "electronic_dielectric_constant": 5.211, "hse06_gap_between_levels_at_gamma_ev": 4.111, "failures": [], "structure_from_the_learned_potential": {"cubic_cell_side_angstrom": 10.4, "positions_angstrom": {"O": [[0.587, 8.626, 7.792], [2.136, 4.069, 4.884], [1.756, 0.259, 1.737], [8.12, 1.83, 7.561], [9.091, 0.717, 4.421], [3.015, 8.182, 4.949], [6.762, 6.076, 7.291], [7.304, 9.923, 6.983], [9.46, 6.526, 7.196], [5.128, 8.41, 6.379], [0.933, 7.217, 2.017], [5.159, 6.398, 4.159], [2.431, 3.227, 2.024], [6.923, 2.671, 0.067], [2.268, 6.152, 7.747], [8.216, 4.206, 7.976], [2.993, 8.42, 2.481], [4.603, 5.351, 6.323], [4.153, 6.342, 1.089], [3.089, 4.144, 9.764], [4.105, 1.037, 3.309], [2.981, 1.286, 8.483], [9.575, 1.578, 1.808], [9.187, 6.516, 3.857], [10.275, 3.913, 3.317], [9.008, 4.087, 0.952], [4.128, 1.33, 0.441], [3.457, 9.05, 0.155], [0.56, 8.955, 3.622], [10.08, 3.247, 5.708], [8.023, 8.992, 3.079], [9.168, 6.793, 1.199], [4.726, 3.528, 3.986], [0.502, 3.989, 8.253], [10.078, 9.289, 1.191], [1.166, 1.702, 4.107], [3.013, 3.446, 7.345], [2.957, 5.923, 3.226], [5.04, 3.938, 1.125], [8.709, 0.32, 9.677], [5.754, 2.754, 6.172], [0.866, 6.813, 5.268], [9.923, 5.977, 9.498], [1.255, 7.43, 10.085], [7.491, 4.661, 5.263], [6.813, 0.345, 1.781], [0.494, 1.537, 7.846], [4.697, 6.632, 8.894], [7.531, 7.807, 5.374], [4.232, 0.851, 5.944], [7.59, 2.991, 2.987], [5.496, 1.296, 8.635], [1.216, 10.12, 9.784], [5.311, 3.801, 8.414], [6.124, 8.048, 1.306], [7.611, 7.745, 9.084], [6.704, 0.721, 4.409], [9.586, 9.168, 5.707], [5.406, 8.915, 3.419], [1.112, 5.01, 0.905], [3.199, 9.354, 7.901], [5.754, 9.389, 9.337], [6.963, 5.591, 10.127], [0.81, 2.303, 0.008], [1.708, 10.251, 6.003], [7.14, 5.416, 2.553]], "Si": [[0.811, 3.239, 4.516], [0.279, 6.403, 0.583], [6.556, 9.255, 2.355]], "Ti": [[7.817, 9.722, 5.306], [8.212, 6.079, 8.696], [5.237, 2.76, 10.103], [6.701, 4.242, 6.948], [4.119, 10.245, 9.441], [8.334, 4.745, 3.7], [1.757, 2.866, 8.8], [1.43, 10.236, 7.943], [7.116, 4.367, 1.055], [1.819, 8.874, 1.024], [0.443, 0.043, 4.653], [9.503, 8.004, 2.452], [0.726, 6.915, 8.244], [3.018, 1.491, 1.974], [5.209, 1.751, 4.555], [7.324, 0.538, 8.487], [3.603, 9.426, 6.096], [9.647, 2.914, 7.409], [3.237, 4.777, 1.129], [4.507, 7.383, 2.64], [4.361, 2.229, 7.343], [3.813, 5.284, 8.108], [8.04, 1.294, 2.88], [5.974, 7.587, 9.849], [9.534, 7.301, 5.556], [5.922, 6.964, 5.79], [0.143, 3.398, 1.427], [10.167, 0.507, 0.32], [1.83, 7.387, 3.828], [3.801, 4.862, 4.615]]}}, "structure_relaxed_by_dft": {"cubic_cell_side_angstrom": 10.402, "positions_angstrom": {"O": [[0.6, 8.612, 7.769], [2.128, 4.076, 4.901], [1.755, 0.255, 1.73], [8.111, 1.829, 7.582], [9.079, 0.725, 4.427], [3.017, 8.159, 4.948], [6.761, 6.094, 7.293], [7.292, 9.926, 6.996], [9.461, 6.521, 7.198], [5.135, 8.427, 6.367], [0.926, 7.215, 2.023], [5.144, 6.392, 4.17], [2.45, 3.211, 2.024], [6.95, 2.662, 0.068], [2.278, 6.155, 7.74], [8.201, 4.219, 7.956], [2.997, 8.404, 2.475], [4.623, 5.34, 6.337], [4.161, 6.334, 1.095], [3.068, 4.187, 9.762], [4.116, 1.017, 3.297], [2.974, 1.289, 8.474], [9.574, 1.578, 1.805], [9.177, 6.523, 3.857], [10.282, 3.92, 3.313], [9.002, 4.09, 0.956], [4.141, 1.322, 0.428], [3.472, 9.038, 0.151], [0.558, 8.95, 3.621], [10.065, 3.257, 5.71], [8.021, 9.009, 3.094], [9.171, 6.792, 1.208], [4.712, 3.527, 3.977], [0.476, 3.99, 8.27], [10.083, 9.286, 1.189], [1.152, 1.704, 4.115], [3.014, 3.46, 7.361], [2.948, 5.91, 3.221], [5.048, 3.935, 1.111], [8.733, 0.316, 9.674], [5.745, 2.762, 6.165], [0.864, 6.81, 5.276], [9.917, 5.988, 9.496], [1.265, 7.427, 10.087], [7.472, 4.695, 5.256], [6.799, 0.351, 1.79], [0.496, 1.542, 7.834], [4.722, 6.633, 8.906], [7.536, 7.818, 5.385], [4.227, 0.862, 5.937], [7.592, 2.989, 3.005], [5.488, 1.3, 8.621], [1.226, 10.108, 9.767], [5.306, 3.801, 8.424], [6.129, 8.047, 1.319], [7.612, 7.753, 9.087], [6.695, 0.708, 4.423], [9.589, 9.183, 5.71], [5.41, 8.9, 3.441], [1.103, 5.003, 0.91], [3.214, 9.362, 7.887], [5.771, 9.411, 9.354], [6.968, 5.592, 10.126], [0.828, 2.302, 0.014], [1.711, 10.249, 5.995], [7.13, 5.414, 2.551]], "Si": [[0.801, 3.245, 4.523], [0.278, 6.4, 0.585], [6.554, 9.256, 2.364]], "Ti": [[7.817, 9.736, 5.312], [8.212, 6.079, 8.687], [5.266, 2.756, 10.097], [6.675, 4.262, 6.937], [4.126, 10.243, 9.438], [8.333, 4.758, 3.701], [1.757, 2.879, 8.792], [1.439, 10.241, 7.932], [7.114, 4.37, 1.049], [1.829, 8.872, 1.019], [0.436, 0.038, 4.652], [9.499, 8.008, 2.459], [0.732, 6.914, 8.24], [3.038, 1.48, 1.952], [5.203, 1.752, 4.548], [7.323, 0.519, 8.504], [3.614, 9.423, 6.078], [9.631, 2.911, 7.414], [3.235, 4.777, 1.144], [4.514, 7.383, 2.646], [4.364, 2.225, 7.345], [3.813, 5.289, 8.123], [8.042, 1.293, 2.886], [5.986, 7.593, 9.855], [9.537, 7.312, 5.564], [5.933, 6.969, 5.784], [0.138, 3.39, 1.424], [10.187, 0.504, 0.325], [1.828, 7.366, 3.827], [3.798, 4.859, 4.628]]}}, "run_times": ["melt and quench on the learned potential PET-MAD-S 1.6 (with VASP's single points, to correct its pressure), 6 runs (99 atoms): 3,518 to 5,826 s each on 4 vCPUs (AMD EPYC, Intel Xeon).", "r²SCAN+rVV10 relaxation in VASP, 6 runs (99 atoms): 695 to 7,401 s each on 16 vCPUs (AMD EPYC, Intel Xeon).", "r²SCAN response to a field in VASP, 4 runs (99 atoms): 951 to 2,224 s each on 16 vCPUs (AMD EPYC, Intel Xeon).", "r²SCAN+rVV10 force constants in VASP, 4 runs (99 atoms): 1,464 to 2,707 s each on 16 vCPUs (AMD EPYC, Intel Xeon).", "r²SCAN+rVV10 elastic constants in VASP, 5 runs (99 atoms): 1,475 to 3,162 s each on 16 vCPUs (AMD EPYC, Intel Xeon).", "HSE06 levels in VASP, 4 runs (99 atoms): 191 to 323 s each on 16 vCPUs (AMD EPYC).", "r²SCAN optical spectrum in VASP, 4 runs (99 atoms): 635 to 1,106 s each on 16 vCPUs (AMD EPYC, Intel Xeon).", "r²SCAN+rVV10 elastic constants in VASP, with no result: 1,509 s on 16 vCPUs (AMD EPYC)."]}